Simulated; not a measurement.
{"formula": "C12H10Cl2CsN2O4", "space_group": "P-1", "property": "point defect", "of": {"defect": "F on O's site", "site": ["O", "2i", 0.1841, 0.3475, 0.8607]}, "method": {"name": "r²SCAN+rVV10 supercell at one k-point, searched from several starting structures in PBEsol, relaxed in VASP, given its energies by single points in our DFT code, corrected for its size, and set against HSE06's band edges", "program": "VASP 6.6.1 for the supercells' structures, with our DFT code for their energies, our DFT code for the band edges and the permittivity, and pydefect 0.10.1 for the correction", "known_error": "Twenty donors' levels were 0.15 eV from measured ones on average, but the seven deeper than 0.1 eV were 0.4 off and the worst 1.4; formation energies were 0.5 eV off for Schottky and Frenkel pairs, nearly all in halides, and a like calculation of neutral oxygen vacancies was 0.8 eV off. All those tests but the oxygen vacancies' had VASP's energies for the supercells, and not our DFT code's. The cells weren't relaxed again in our DFT code, which would usually change the energies only slightly."}, "notes": ["Only the nearest neighbours are listed, so longer bonds may be left out."], "caution": "Some of these results are doubtful; see the notes after them.", "structure": {"cell": {"a": 5.947, "b": 10.595, "c": 12.365, "alpha": 108.86, "beta": 92.58, "gamma": 90.78}, "sites": [["Cs", "2i", 0.252, 0.4687, 0.1254], ["C", "2i", 0.2289, 0.0425, 0.9828], ["C", "2i", 0.21, 0.6124, 0.4448], ["C", "2i", 0.2315, 0.9269, 0.879], ["C", "2i", 0.2453, 0.014, 0.0899], ["C", "2i", 0.2417, 0.7995, 0.8825], ["C", "2i", 0.2551, 0.1266, 0.1902], ["C", "2i", 0.2566, 0.8848, 0.0939], ["C", "2i", 0.2579, 0.1625, 0.5456], ["C", "2i", 0.2572, 0.7701, 0.9903], ["C", "2i", 0.2702, 0.8605, 0.1998], ["C", "2i", 0.3885, 0.7226, 0.4922], ["C", "2i", 0.4221, 0.2792, 0.5841], ["O", "2i", 0.1841, 0.3475, 0.8607], ["O", "2i", 0.2158, 0.159, 0.9807], ["O", "2i", 0.275, 0.6546, -0.0076], ["O", "2i", 0.4001, 0.3721, 0.6725], ["N", "2i", 0.2614, 0.2211, 0.2703], ["N", "2i", 0.2791, 0.8421, 0.2872], ["H", "2i", 0.088, 0.6164, 0.5091], ["H", "2i", 0.1178, 0.624, 0.3703], ["H", "2i", 0.1207, 0.1752, 0.6034], ["H", "2i", 0.1917, 0.1493, 0.4585], ["H", "2i", 0.2015, 0.2588, 0.8657], ["H", "2i", 0.2504, 0.3475, 0.7899], ["H", "2i", 0.2836, 0.5138, 0.4195], ["H", "2i", 0.3147, 0.8211, 0.5125], ["H", "2i", 0.3474, 0.0718, 0.5418], ["H", "2i", 0.4664, 0.7203, 0.5736], ["Cl", "2i", 0.2265, 0.9627, 0.7536], ["Cl", "2i", 0.2422, 0.6634, 0.7618]], "relaxed_in": "r²SCAN+rVV10", "starting_structure": "a measured one from the Crystallography Open Database"}, "values": {"host_band_gap_eV": 0.77, "stable_charges": [1, 0], "further_charges_may_be_stable": true, "transition_levels": [{"charges": "+1/0", "above_valence_band_eV": null, "below_conduction_band_eV": null}], "formation_energy_with_fermi_level_at_valence_band_top_eV": {"+1": -0.03, "0": null}, "formation_energy_with_fermi_level_in_mid_gap_eV": 0.35, "growth_for_these_energies": {"chemical_potentials_from_elements_at_0_K_eV": {"F": -3.05, "O": -2.08}, "in_equilibrium_with": ["the phases into which the crystal would decompose, in its place", "elemental C", "solid CO₂ from the Materials Project", "solid H₂O from the Materials Project", "solid NH₄HCO₃ from the Materials Project", "solid (H₃O)F from the Materials Project"]}}, "ground_state": {"method": "r²SCAN+rVV10", "program": "our DFT code", "energy_above_hull_meV_per_atom": 339, "magnetic_order": "none"}, "notes_on_the_results": {"notes": ["Charges from +1 to −1 were calculated, in a supercell of 124 atoms whose images lie 11.9 Å apart. There, at one mean-value k-point, away from Γ, VASP relaxed twelve defect structures with PBEsol, and then, with r²SCAN+rVV10, the best at each charge that the defect held. A relaxation stops, often at its first step in the second functional, once it is predicted to gain under 4 meV more in the first or 8 meV in the second, and that gain is counted. One that runs out of steps may have up to 50 meV left. The size correction (after Kumagai and Oba) uses a static permittivity of 3.8 to 6.5 by axis, from our DFT code's perturbation theory with r²SCAN. That functional gives this crystal a direct gap of only 0.53 eV, so the permittivity is a rough one, from a coarse k-mesh that avoids the points of high symmetry. Of the two sites on which it settled, it is on the one that is lowest at a charge of +1, by 0.80 eV in PBEsol. Its other charges were started only there, and on another site its levels may differ. Of the four sites that O has, only three were calculated.", "Aligned by the mean electrostatic potential, HSE06's valence-band top lies 0.08 eV below r²SCAN+rVV10's, and its conduction-band bottom 0.17 eV above r²SCAN+rVV10's, whose gap is 0.52 eV with the supercell's settings. Unless it is said below, a deep level stays put while those edges move, so its depth changes by that edge's shift.", "The formation energies and levels are from single points in our DFT code with r²SCAN+rVV10, at the same k-point, on the structures that VASP relaxed: the perfect cell's and the defect's at a charge of +1. The elements' energies are our DFT code's too, as the chemical potentials are. The structures, the spins, the orbitals that decide which states count and the band masses are VASP's. So are r²SCAN's own gap and band edges above.", "The level (+1/0) isn't settled: at a charge of 0, no state was found that holds its electron, but with a calculated band mass of 1.6 free-electron masses that would be bound too tightly for a hydrogen-like model. It isn't known whether the defect can turn negative.", "At a charge of +1, it has 2 H at 1.19 to 1.35 Å, where O had 2 H at 0.97 Å, and lies 0.7 Å off the site, and one H atom has moved 0.9 Å away from the defect's site.", "By these energies the crystal can't form from Cl₂, H₂, N₂ and O₂ at 1000 K and 1 bar (−1.20 eV for Cl, −0.71 eV for H, −1.03 eV for N and −1.10 eV for O), so, of the growths that its competing phases allow, the one that needs the least of those gases is taken, whether or not it is the best. These energies put the crystal 339 meV per atom above its competing phases of other formulas, so it is taken as level with them, which narrows the chemical potentials' range or fixes them.", "It didn't settle on every site, so a lower one may have been missed. At a charge of −1 the extra electrons spread widely from each of the search's usual starting structures that settled in PBEsol, whose conduction band lies too low. So four distorted starting structures were relaxed again at a k-point where that band lies 0.14 eV higher. None gave a settled structure with those electrons localised in the gap. A DX centre isn't ruled out.", "These further numbers aren't settled. With a calculated band mass of 1.6 free-electron masses, a hydrogen-like model would bind the electron at a charge of 0 by roughly 0.88 eV, though it doesn't hold for so tight an orbit.", "These numbers aren't settled, and are only for information. With the Fermi level at the valence-band top, the formation energy came out at 0.49 eV or less at a charge of 0. A bound isn't a run's energy, but that of the next charge with a weakly bound carrier added.", "With the Fermi level less than 0.03 eV above the valence-band top its energy is below zero, so it would form until it had pushed the Fermi level back. No growth is in equilibrium with so unstable a crystal. Its own atoms' chemical potentials are on average 0.34 eV higher than those that are used, and one element's may be many times that, which would shift the formation energies, but not the levels. The supercell's shape and volume were held, and the strain around this F reaches its images, so the formation energies may be too high or too low.", "The remaining notes are on the crystal's structure and ground state.", "At its size, the gap in r²SCAN+rVV10 is typically 20 to 40% too narrow, by our tests, and can be under half the real one."]}, "run_times": {"this_property": ["Our DFT code, r²SCAN single point, 2 runs (62 atoms): 10 s (16 k-points) and 26 s (60 k-points) on 16 vCPUs (AMD EPYC).", "Our DFT code, r²SCAN single point with band energies, 2 runs (62 atoms, 36 k-points): 38 s (bands at 58 k-points) and 1.7 min (bands at 112 k-points) on 16 vCPUs.", "Our DFT code, HSE06 single point with band energies (62 atoms, 12 k-points, bands at 3 k-points): 3.9 min on 32 vCPUs (Intel Xeon).", "Our DFT code, r²SCAN single point with band energies (62 atoms, 30 k-points, bands at 4 k-points): 26 s on 16 vCPUs (Intel Xeon).", "Our DFT code, r²SCAN DFPT permittivity and Born charges with their ground state (62 atoms, 12 k-points): 6.7 min on 16 vCPUs (AMD EPYC).", "Our DFT code, r²SCAN DFPT Γ-point phonons with their ground state (62 atoms, 12 k-points): 5.0 min on 16 vCPUs (Intel Xeon).", "pydefect, finite-size charge corrections, 10 runs: 2 to 3 s each on 4 vCPUs, summing to 21 s.", "Our DFT code, r²SCAN+rVV10 single point, 2 runs (124 atoms, 1 k-point): 39 s and 91 s (charged cell) on 4 vCPUs (Intel Xeon).", "Our DFT code, r²SCAN+rVV10 single point with band energies (62 atoms, 30 k-points, bands at 4 k-points): 68 s on 4 vCPUs (Intel Xeon).", "Its runs, timed or not, include those on the perfect crystal, and any on an element, but not those behind its hull of competing phases."]}}